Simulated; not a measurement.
{"formula": "RhNb3Se6", "space_group": "P6_322", "property": "electric field gradients and quadrupole couplings", "method": {"name": "r²SCAN", "program": "dft", "known_error": "In our tests on 74 crystals, 83 quadrupole couplings of various elements lay typically 10% from the measured ones, and within 25% four times in five, though small ones can be far off."}, "notes": ["The gradients are for atoms at rest. Vzz is the tensor's principal value of largest size. A coupling is the size of eQVzz/h, for the isotope's tabulated quadrupole moment Q (Stone, IAEA, INDC(NDS)-0833, 2021). A site's number counts its element's sites in the structure's order."], "caution": "Some of these results are doubtful; see the notes after them.", "structure": {"cell": {"a": 6.042, "c": 12.601}, "sites": [["Rh", "2c", "1/3", "2/3", 0.25], ["Nb", "2a", 0, 0, 0], ["Nb", "4f", "1/3", "2/3", 0.5008], ["Se", "12i", 0.0045, 0.3331, 0.8681]], "relaxed_in": "r²SCAN", "starting_structure": "a calculated one from the Materials Project"}, "values": {"sites": {"Rh": {"Vzz_1e21_V_per_m2": -1.21, "asymmetry": 0.0}, "Nb1": {"Vzz_1e21_V_per_m2": -1.04, "asymmetry": 0.0, "Vzz_axis": "along c", "isotope": "93Nb", "quadrupole_coupling_size_MHz": 8.03, "highest_NQR_line_MHz": 1.34}, "Nb2": {"Vzz_1e21_V_per_m2": -2.25, "asymmetry": 0.0, "Vzz_axis": "along c", "isotope": "93Nb", "quadrupole_coupling_size_MHz": 17.4, "highest_NQR_line_MHz": 2.9}, "Se": {"Vzz_1e21_V_per_m2": 13.8, "asymmetry": 0.24}}}, "ground_state": {"method": "r²SCAN", "program": "dft", "energy_above_hull_meV_per_atom": 26, "magnetic_order": "none"}, "notes_on_the_results": {"notes": ["By Löwdin's projections, Nb1's d orbitals hold 4.27 electrons, and dxy + dx²−y² − (dxz + dyz)/2 − dz² is +0.18, with z along the axis of Vzz; Nb2's d orbitals hold 4.23 electrons, and dxy + dx²−y² − (dxz + dyz)/2 − dz² is +0.08, with z along the axis of Vzz. These counts move charge from anions to cations, so they compare only between sites with like neighbours, and to about 0.03 electron. A positive imbalance makes Vzz more positive, but uneven p orbitals, which aren't counted, often outweigh it.", "At Rh and Se, a coarser mesh of k-points may change the gradient by up to a quarter, or by 0.04 × 10²¹ V/m² where it is small."]}, "run_times": {"this_property": ["r²SCAN single point with electric field gradients, 2 runs (20 atoms): 14 s (256 k-points) and 24 s (605 k-points) on 16 vCPUs (AMD EPYC).", "r²SCAN single point (20 atoms, 256 k-points): 27 s on 16 vCPUs (AMD EPYC).", "Together these used 17 vCPU-minutes."]}}